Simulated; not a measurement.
{"material": "AgZn on GaN(0001)", "family": "contacts to nitride semiconductors", "design": {"semiconductor": "GaN", "face": "(0001)", "contact": "AgZn"}, "name": "AgZn on GaN(0001)", "semiconductor": "GaN", "semiconductor_face": "(0001)", "contact": "AgZn", "contact_structure": "relaxed from COD 9008800", "contact_space_group": "Pm-3m", "spin": "none, so any magnetic order is left out", "terminating_element": null, "segregated_element": null, "method": "Periodic cells of alternating semiconductor and contact, each with two interfaces and its own orientation of the contact, which takes the strain. The learned potential PET-MAD chose each cell's endings and arrangement. Our DFT code then relaxed all but the semiconductor's middle in r²SCAN (PAW, 480 eV). A barrier joins r²SCAN's Fermi level to the bulk's HSE06 band edges through the electrostatic potential in that middle, with spin–orbit coupling in the valence edge. It is the named face's, and the interface energy is the mean of that face's and the opposite one's. The interface energy is against the bulk semiconductor and the strained contact, whose strain energy is the learned potential's, at the chemical potentials given, which are in the middle of any range that is left free, and against the pure element for any added atoms. That with no reservoir has each cell at the potentials that favour it least, of those that the two crystals allow. A relaxation has settled once its forces are under 0.12 eV/Å and the next step promises under 0.03 eV, or once they are under 0.35 eV/Å and two steps have gained under 0.03 eV.", "check_against_measurements": {"summary": "This method failed its comparison with measurements on such contacts. Against published electron barriers of 13 contacts on GaN and AlN, it was 1.16 eV off (root mean square), though studies of n-type and p-type layers differ by more than that among themselves. Within one study, the difference between two contacts was 1.00 eV off, which is worse than the 0.42 eV of predicting none. AlGaN₂, BN, most compounds and interface energies are unchecked. That comparison came before the search was made to favour stoichiometric faces, and a rerun of most of its cases was still worse than predicting none. The calculated gaps of GaN and AlN are 3.15 and 5.61 eV, against a measured 3.43 (Liu et al., MRS Proceedings) and 6.02 (Physical Review B 82, 075208, 2010). So these values are this method's, and aren't known to be a real contact's.", "properties": {}}, "notes": ["with one cell, the barrier is that of the arrangement found, and another search could give a different one", "on this polar face the barrier is rough, as the potential's slope in the semiconductor's middle is followed in a straight line to the face", "every interface is clean and at 0 K; the search lets the outer 3 to 4 Å of each crystal mix, which for a reactive metal can take up most or all of the contact, as that may be only 11 Å thick", "the search is short and can miss the lowest arrangement, and the barriers have no image lowering or band bending", "the k-mesh is shifted to leave out the zone's centre, so states at a band's very edge aren't sampled; a negative barrier means that the Fermi level lies in the band, and its size is rough", "VASP supplied the band edges' small steps from the k-mesh to the true extrema, and the spin–orbit shift", "in choosing the cells, any more or less N than a stoichiometric face has was priced at whichever end of the semiconductor's range of chemical potentials favours it least", "the search could add or remove outer atoms, so the element that meets the contact needn't be the one that usually ends this face"], "electron_barrier_eV": 1.06, "hole_barrier_eV": 2.09, "hse06_band_gap_eV": 3.15, "interface_energy_J_per_m2": 1.26, "interface_energy_with_no_reservoir_J_per_m2": 1.28, "values_are": "means over the cells", "cells_without_a_result": 0, "barrier_standard_error_eV": 0.27, "barrier_standard_error_is": "from the 0.27 eV by which such a contact's cells usually scatter", "chemical_potentials_against_the_elements_eV": {"Ga": -0.65, "N": -0.65, "Ag": -0.03, "Zn": -0.03}, "cells": [{"contact_face": "(111)", "contact_strains_percent": [-5.0, -5.0], "area_angstrom2": 61.6, "formula": "Ag23Ga63N63Zn28", "electron_barrier_eV": 1.06, "hole_barrier_eV": 2.09, "interface_energy_J_per_m2": 1.26, "rough_electron_barrier_at_the_opposite_face_eV": 2.04, "k_mesh": [4, 4, 1], "largest_force_eV_per_angstrom": 0.11, "relaxation_settled": true, "thickest_mixed_layer_angstrom": 0.0, "contact_atoms": 51, "contact_atoms_over_3.6_angstrom_from_the_semiconductors": 35, "structure_from_the_learned_potential": {"lattice_angstrom": [[-1.594, 8.284, 0.0], [-6.377, -5.523, 0.0], [-3.367, -3.196, 37.032]], "species": ["Ag", "Ag", "Ag", "Zn", "Zn", "Ag", "Zn", "Ag", "Ag", "Ag", "Zn", "Zn", "Zn", "Zn", "Zn", "N", "N", "N", "N", "N", "N", "N", "Ga", "Ga", "Ga", "Ga", "Ga", "Ga", "Ga", "N", "N", "N", "N", "N", "N", "N", "Ga", "Ga", "Ga", "Ga", "Ga", "Ga", "Ga", "N", "N", "N", "N", "N", "N", "N", "Ga", "Ga", "Ga", "Ga", "Ga", "Ga", "Ga", "N", "N", "N", "N", "N", "N", "N", "Ga", "Ga", "Ga", "Ga", "Ga", "Ga", "Ga", "N", "N", "N", "N", "N", "N", "N", "Ga", "Ga", "Ga", "Ga", "Ga", "Ga", "Ga", "N", "N", "N", "N", "N", "N", "N", "Ga", "Ga", "Ga", "Ga", "Ga", "Ga", "Ga", "N", "N", "N", "N", "N", "N", "N", "Ga", "Ga", "Ga", "Ga", "Ga", "Ga", "Ga", "N", "N", "N", "N", "N", "N", "N", "Ga", "Ga", "Ga", "Ga", "Ga", "Ga", "Ga", "N", "N", "N", "N", "N", "N", "N", "Ga", "Ga", "Ga", "Ga", "Ga", "Ga", "Ga", "Zn", "Zn", "Ag", "Zn", "Zn", "Zn", "Ag", "Ag", "Ag", "Ag", "Zn", "Zn", "Zn", "Ag", "Ag", "Ag", "Zn", "Zn", "Zn", "Zn", "Ag", "Ag", "Ag", "Ag", "Zn", "Zn", "Zn", "Zn", "Ag", "Ag", "Ag", "Ag", "Zn", "Zn", "Zn", "Zn"], "cartesian_positions_angstrom": [[-2.9, 3.124, -15.622], [-5.417, -3.842, -15.169], [-2.181, -1.376, -14.732], [-5.645, 1.639, -14.575], [-1.499, 5.337, -14.612], [-4.974, -1.034, -14.51], [-1.564, 1.141, -14.57], [-4.6, 4.378, -13.969], [-7.838, 2.571, -12.984], [-1.751, 3.135, -12.904], [-3.18, 0.002, -12.68], [-6.382, 0.033, -12.573], [-4.903, 2.439, -12.43], [-5.014, -2.837, -12.628], [-2.895, 5.676, -12.522], [-3.186, 0.006, -10.723], [-4.79, -2.766, -10.706], [-7.957, 2.75, -10.707], [-4.78, 2.743, -10.574], [-3.177, 5.536, -10.635], [-1.594, 2.778, -10.689], [-6.37, 0.004, -10.638], [-4.783, 4.611, -10.074], [-3.148, 1.841, -10.047], [-1.577, -0.891, -10.063], [-6.397, -3.699, -10.099], [-4.769, -0.924, -10.065], [-6.41, 1.844, -10.0], [-1.584, 4.582, -10.023], [-4.781, 4.608, -8.109], [-3.178, 1.833, -8.088], [-4.776, -0.922, -8.107], [-1.595, -0.911, -8.1], [-6.375, -3.682, -8.115], [-6.38, 1.839, -8.059], [-1.59, 4.604, -8.073], [-4.783, -2.766, -7.475], [-4.774, 2.766, -7.47], [-3.19, 5.53, -7.468], [-1.585, 2.757, -7.462], [-0.004, 0.01, -7.458], [-6.369, -0.004, -7.452], [-3.188, -0.002, -7.458], [-4.782, -2.763, -5.514], [-6.373, -0.002, -5.499], [-3.189, -0.0, -5.503], [-4.779, 2.764, -5.511], [-0.002, 0.003, -5.503], [-1.591, 2.759, -5.505], [-3.188, 5.525, -5.51], [-6.374, -3.68, -4.87], [-1.594, 4.602, -4.873], [-4.78, -0.924, -4.87], [-6.374, 1.843, -4.874], [-1.594, -0.92, -4.87], [-3.188, 1.843, -4.873], [-4.781, 4.603, -4.874], [-6.377, -3.682, -2.917], [-1.594, 4.602, -2.917], [-4.783, -0.92, -2.917], [-6.377, 1.841, -2.917], [-1.594, -0.92, -2.917], [-3.188, 1.841, -2.917], [-4.783, 4.602, -2.917], [-4.783, -2.761, -2.277], [-6.377, 0.0, -2.277], [-3.188, 0.0, -2.277], [-4.783, 2.761, -2.277], [0.0, 0.0, -2.277], [-1.594, 2.761, -2.277], [-3.188, 5.522, -2.277], [-4.783, -2.761, -0.32], [-6.377, 0.0, -0.32], [-3.188, 0.0, -0.32], [-4.783, 2.761, -0.32], [0.0, 0.0, -0.32], [-1.594, 2.761, -0.32], [-3.188, 5.522, -0.32], [-6.377, -3.682, 0.32], [-1.594, 4.602, 0.32], [-4.783, -0.92, 0.32], [-6.377, 1.841, 0.32], [-1.594, -0.92, 0.32], [-3.188, 1.841, 0.32], [-4.783, 4.602, 0.32], [-6.377, -3.682, 2.277], [-1.594, 4.602, 2.277], [-4.783, -0.92, 2.277], [-6.377, 1.841, 2.277], [-1.594, -0.92, 2.277], [-3.188, 1.841, 2.277], [-4.783, 4.602, 2.277], [-4.783, -2.761, 2.917], [-6.377, 0.0, 2.917], [-3.188, 0.0, 2.917], [-4.783, 2.761, 2.917], [0.0, 0.0, 2.917], [-1.594, 2.761, 2.917], [-3.188, 5.522, 2.917], [-4.786, -2.759, 4.878], [-6.378, -0.0, 4.877], [-3.19, -0.0, 4.879], [-4.784, 2.759, 4.878], [-0.001, -0.002, 4.879], [-1.593, 2.762, 4.879], [-3.191, 5.521, 4.878], [-6.377, -3.684, 5.503], [-1.594, 4.604, 5.504], [-4.786, -0.918, 5.505], [-6.377, 1.838, 5.506], [-1.596, -0.921, 5.503], [-3.187, 1.842, 5.503], [-4.786, 4.601, 5.5], [-4.786, 4.598, 7.463], [-6.377, -3.684, 7.469], [-1.602, -0.922, 7.469], [-3.187, 1.845, 7.47], [-1.589, 4.604, 7.47], [-6.379, 1.836, 7.473], [-4.792, -0.918, 7.472], [-3.198, 0.004, 8.079], [-4.785, 2.761, 8.088], [-0.004, -0.004, 8.084], [-3.191, 5.516, 8.08], [-4.782, -2.76, 8.086], [-1.59, 2.765, 8.089], [-6.38, 0.002, 8.114], [-4.784, 2.754, 10.056], [-3.197, 5.506, 10.038], [-4.784, -2.759, 10.046], [-1.608, 8.268, 10.051], [-3.208, 0.009, 10.052], [-1.58, 2.772, 10.062], [-6.383, 0.003, 10.101], [-1.618, -0.943, 10.674], [-3.174, 1.858, 10.707], [-6.383, 1.853, 10.736], [-6.364, -3.693, 10.709], [-4.795, -0.934, 10.738], [-4.794, 4.589, 10.724], [-1.604, 4.612, 10.74], [-3.172, 0.032, 12.835], [-4.348, 5.687, 13.073], [-1.441, 2.009, 13.064], [-5.216, -4.306, 13.047], [-3.909, 3.085, 13.102], [-2.326, 7.452, 13.138], [-5.999, 1.385, 13.372], [-5.257, -1.428, 13.402], [-1.722, 4.837, 13.41], [-5.302, 4.365, 15.176], [-3.959, 0.569, 15.195], [-6.405, -2.97, 15.246], [-7.505, 2.638, 15.263], [-1.958, -1.585, 15.541], [-2.736, 3.127, 15.559], [-6.559, -0.099, 15.86], [-4.521, -1.792, 16.551], [-1.648, 0.9, 16.546], [-5.335, 2.219, 16.755], [-2.349, 5.088, 17.315], [-7.802, 2.145, 17.792], [-4.974, 4.57, 18.001], [-6.828, -2.521, 17.85], [-3.907, 0.312, 17.91], [-5.489, -4.193, 19.565], [-2.182, -1.509, 18.795], [-6.469, -0.017, 18.672], [-3.083, 2.766, 18.28], [-2.429, 4.78, 19.987], [-5.331, 2.187, 19.68], [-1.648, 0.943, 19.546], [-4.659, -1.775, 19.709], [-7.99, 1.784, 20.451], [-4.852, 4.434, 21.029], [-7.07, -2.53, 20.866], [-3.796, 0.438, 20.827]]}, "structure_relaxed_in_r2scan": {"lattice_angstrom": [[-1.594, 8.284, 0.0], [-6.377, -5.523, 0.0], [-3.368, -3.144, 37.058]], "species": ["Ag", "Ag", "Ag", "Zn", "Zn", "Ag", "Zn", "Ag", "Ag", "Ag", "Zn", "Zn", "Zn", "Zn", "Zn", "N", "N", "N", "N", "N", "N", "N", "Ga", "Ga", "Ga", "Ga", "Ga", "Ga", "Ga", "N", "N", "N", "N", "N", "N", "N", "Ga", "Ga", "Ga", "Ga", "Ga", "Ga", "Ga", "N", "N", "N", "N", "N", "N", "N", "Ga", "Ga", "Ga", "Ga", "Ga", "Ga", "Ga", "N", "N", "N", "N", "N", "N", "N", "Ga", "Ga", "Ga", "Ga", "Ga", "Ga", "Ga", "N", "N", "N", "N", "N", "N", "N", "Ga", "Ga", "Ga", "Ga", "Ga", "Ga", "Ga", "N", "N", "N", "N", "N", "N", "N", "Ga", "Ga", "Ga", "Ga", "Ga", "Ga", "Ga", "N", "N", "N", "N", "N", "N", "N", "Ga", "Ga", "Ga", "Ga", "Ga", "Ga", "Ga", "N", "N", "N", "N", "N", "N", "N", "Ga", "Ga", "Ga", "Ga", "Ga", "Ga", "Ga", "N", "N", "N", "N", "N", "N", "N", "Ga", "Ga", "Ga", "Ga", "Ga", "Ga", "Ga", "Zn", "Zn", "Ag", "Zn", "Zn", "Zn", "Ag", "Ag", "Ag", "Ag", "Zn", "Zn", "Zn", "Ag", "Ag", "Ag", "Zn", "Zn", "Zn", "Zn", "Ag", "Ag", "Ag", "Ag", "Zn", "Zn", "Zn", "Zn", "Ag", "Ag", "Ag", "Ag", "Zn", "Zn", "Zn", "Zn"], "cartesian_positions_angstrom": [[-2.952, 3.085, -15.662], [-5.376, -3.881, -15.14], [-2.202, -1.366, -14.709], [-5.623, 1.648, -14.582], [-1.537, 5.316, -14.627], [-5.0, -1.044, -14.516], [-1.561, 1.152, -14.586], [-4.555, 4.382, -13.934], [-7.858, 2.582, -12.983], [-1.812, 3.118, -12.894], [-3.11, 0.042, -12.676], [-6.397, 0.02, -12.583], [-4.923, 2.39, -12.416], [-5.022, -2.796, -12.613], [-2.8, 5.69, -12.504], [-3.189, 0.014, -10.726], [-4.794, -2.764, -10.702], [-7.961, 2.752, -10.71], [-4.784, 2.748, -10.574], [-3.178, 5.542, -10.637], [-1.598, 2.78, -10.681], [-6.375, 0.009, -10.646], [-4.785, 4.614, -10.078], [-3.154, 1.848, -10.044], [-1.582, -0.886, -10.064], [-6.403, -3.696, -10.101], [-4.773, -0.917, -10.073], [-6.414, 1.846, -10.002], [-1.585, 4.584, -10.021], [-4.782, 4.61, -8.107], [-3.182, 1.836, -8.081], [-4.778, -0.92, -8.107], [-1.597, -0.91, -8.096], [-6.378, -3.683, -8.111], [-6.384, 1.84, -8.057], [-1.592, 4.604, -8.068], [-4.786, -2.764, -7.478], [-4.778, 2.768, -7.471], [-3.192, 5.531, -7.469], [-1.587, 2.756, -7.461], [-0.007, 0.01, -7.456], [-6.37, -0.004, -7.453], [-3.19, -0.001, -7.459], [-4.783, -2.762, -5.512], [-6.373, -0.002, -5.497], [-3.19, -0.001, -5.501], [-4.78, 2.764, -5.507], [-0.002, 0.002, -5.498], [-1.592, 2.76, -5.5], [-3.189, 5.525, -5.506], [-6.375, -3.68, -4.874], [-1.595, 4.603, -4.877], [-4.782, -0.924, -4.873], [-6.375, 1.843, -4.878], [-1.595, -0.92, -4.874], [-3.189, 1.842, -4.876], [-4.783, 4.604, -4.878], [-6.377, -3.682, -2.917], [-1.594, 4.602, -2.917], [-4.783, -0.92, -2.917], [-6.377, 1.841, -2.917], [-1.594, -0.92, -2.917], [-3.188, 1.841, -2.917], [-4.783, 4.602, -2.917], [-4.783, -2.761, -2.277], [-6.377, 0.0, -2.277], [-3.188, 0.0, -2.277], [-4.783, 2.761, -2.277], [0.0, 0.0, -2.277], [-1.594, 2.761, -2.277], [-3.188, 5.522, -2.277], [-4.783, -2.761, -0.32], [-6.377, 0.0, -0.32], [-3.188, 0.0, -0.32], [-4.783, 2.761, -0.32], [0.0, 0.0, -0.32], [-1.594, 2.761, -0.32], [-3.188, 5.522, -0.32], [-6.377, -3.682, 0.32], [-1.594, 4.602, 0.32], [-4.783, -0.92, 0.32], [-6.377, 1.841, 0.32], [-1.594, -0.92, 0.32], [-3.188, 1.841, 0.32], [-4.783, 4.602, 0.32], [-6.377, -3.682, 2.277], [-1.594, 4.602, 2.277], [-4.783, -0.92, 2.277], [-6.377, 1.841, 2.277], [-1.594, -0.92, 2.277], [-3.188, 1.841, 2.277], [-4.783, 4.602, 2.277], [-4.783, -2.761, 2.917], [-6.377, 0.0, 2.917], [-3.188, 0.0, 2.917], [-4.783, 2.761, 2.917], [0.0, 0.0, 2.917], [-1.594, 2.761, 2.917], [-3.188, 5.522, 2.917], [-4.78, -2.761, 4.873], [-6.374, -0.002, 4.871], [-3.187, -0.0, 4.874], [-4.78, 2.758, 4.873], [0.003, -0.004, 4.874], [-1.59, 2.761, 4.874], [-3.184, 5.519, 4.873], [-6.373, -3.685, 5.504], [-1.587, 4.602, 5.509], [-4.783, -0.92, 5.507], [-6.372, 1.835, 5.508], [-1.594, -0.924, 5.504], [-3.183, 1.841, 5.505], [-4.78, 4.6, 5.503], [-4.776, 4.598, 7.455], [-6.366, -3.69, 7.458], [-1.594, -0.928, 7.459], [-3.174, 1.843, 7.462], [-1.579, 4.602, 7.467], [-6.366, 1.831, 7.464], [-4.784, -0.918, 7.463], [-3.188, -0.0, 8.085], [-4.774, 2.759, 8.094], [0.008, -0.013, 8.088], [-3.182, 5.512, 8.092], [-4.774, -2.762, 8.09], [-1.574, 2.761, 8.094], [-6.368, -0.001, 8.13], [-4.758, 2.753, 10.046], [-3.173, 5.5, 10.046], [-4.764, -2.765, 10.034], [-1.582, 8.251, 10.033], [-3.185, -0.0, 10.047], [-1.548, 2.764, 10.057], [-6.359, -0.002, 10.107], [-1.588, -0.944, 10.69], [-3.15, 1.853, 10.706], [-6.352, 1.858, 10.78], [-6.332, -3.721, 10.723], [-4.77, -0.95, 10.761], [-4.777, 4.585, 10.736], [-1.581, 4.6, 10.754], [-3.25, 0.114, 12.839], [-4.41, 5.711, 13.063], [-1.442, 2.049, 13.019], [-5.212, -4.311, 13.008], [-3.938, 3.099, 13.118], [-2.405, 7.51, 13.172], [-6.021, 1.412, 13.377], [-5.281, -1.409, 13.429], [-1.755, 4.872, 13.458], [-5.317, 4.376, 15.184], [-3.985, 0.52, 15.23], [-6.426, -2.993, 15.223], [-7.509, 2.634, 15.273], [-1.963, -1.601, 15.517], [-2.773, 3.102, 15.555], [-6.558, -0.074, 15.873], [-4.531, -1.808, 16.565], [-1.651, 0.893, 16.487], [-5.354, 2.234, 16.76], [-2.365, 5.075, 17.305], [-7.862, 2.103, 17.796], [-4.941, 4.572, 18.048], [-6.861, -2.526, 17.812], [-3.907, 0.322, 17.915], [-5.51, -4.214, 19.518], [-2.206, -1.49, 18.863], [-6.462, -0.023, 18.658], [-3.08, 2.766, 18.303], [-2.447, 4.8, 19.99], [-5.339, 2.187, 19.714], [-1.675, 0.958, 19.608], [-4.684, -1.792, 19.705], [-7.992, 1.808, 20.469], [-4.886, 4.464, 21.049], [-7.063, -2.517, 20.853], [-3.839, 0.4, 20.863]]}}], "run_times": ["structure search with the learned potential PET-MAD (177 atoms): 865 s on 16 vCPUs (AMD EPYC).", "r²SCAN relaxation in our DFT code (177 atoms): 164 s on 16 vCPUs (AMD EPYC).", "r²SCAN single point in our DFT code (177 atoms): 1,351 s on 16 vCPUs (AMD EPYC)."]}